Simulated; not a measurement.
{"formula": "CaY2Se4", "space_group": "Imma", "property": "phonon spectrum", "method": {"name": "harmonic phonons by finite displacements in r²SCAN+rVV10", "program": "The DFT code for the forces and phonopy 4.13 for the interpolation, with our own scripts for the force constants and sums", "known_error": "In our tests of r²SCAN on insulators without moments, the highest optical frequency at Γ, without any longitudinal shift, was typically 1.3% from the measured one (91 crystals) and the entropy at 298 K 1.2% (62), with nine in ten within about 6 and 4%, but one soft polar mode was 30% too low."}, "notes": ["The force constants are from frozen waves at 5 distinct wavevectors, on a superlattice that is at least 16 Å across.", "The LO–TO splitting is from Born charges and ε∞ found by perturbation theory with r²SCAN.", "The optical frequencies at Γ are without the shift of the longitudinal modes.", "The sums over the modes are given whether or not the crystal survives to each temperature, and leave out anharmonicity and thermal expansion.", "An instability between the calculated wavevectors could be missed, as could a weak one to a uniform strain.", "The Debye temperature is that of a Debye spectrum with the same mean frequency, and can lie far from the usual one, which rests on the sound waves.", "The dispersion's lines are in the reciprocal axes of the conventional cell, and run from Γ up to the wave that doubles the primitive cell. A point with * is interpolated, which is least sure for the lowest branches, and can make a real mode imaginary. At ζ = 0 the longitudinal modes have their shift for that direction.", "Wavevectors q are in the reciprocal axes of the conventional cell.", "The remaining notes are on the crystal's structure and ground state.", "The gap in r²SCAN+rVV10 is typically 20 to 30% too narrow, by our tests."], "caution": "The crystal's structure or ground state is in some doubt; see the notes after the results.", "structure": {"cell": {"a": 8.254, "b": 8.269, "c": 11.444}, "sites": [["Ca", "4a", 0, 0, 0], ["Y", "4b", 0, 0, 0.5], ["Y", "4c", 0.25, 0.25, 0.25], ["Se", "8h", 0, 0.0113, 0.2534], ["Se", "8i", 0.2434, 0.25, 0.5011]], "relaxed_in": "r²SCAN+rVV10", "starting_structure": "a calculated one from the Alexandria database"}, "values": {"has_imaginary_modes": false, "highest_frequency_cm-1": 264, "optical_frequencies_at_gamma_cm-1": [62, 65, 76, 79, 89, 94, 107, 111, 118, 124, 124, 128, 128, 129, 138, 140, 141, 142, 144, 145, 147, 153, 157, 158, 159, 160, 161, 175, 180, 185, 186, 187, 189, 190, 195, 231, 232, 237, 239], "highest_longitudinal_frequency_at_gamma_cm-1": 264, "frequencies_at_zone_boundary_cm-1": {"q = (0, 0, 1)": [30, 60, 60, 61, 72, 81, 84, 92, 97, 103, 113, 119, 120, 124, 130, 130, 132, 138, 140, 140, 152, 153, 156, 157, 162, 164, 170, 170, 171, 178, 178, 183, 185, 189, 195, 198, 199, 207, 208, 216, 217, 227], "q = (0, 1/2, 1/2)": [43, 49, 71, 74, 86, 88, 88, 95, 97, 101, 108, 121, 124, 124, 124, 128, 132, 135, 136, 138, 139, 149, 154, 156, 157, 157, 159, 163, 166, 169, 170, 177, 180, 186, 186, 197, 201, 212, 215, 223, 244, 250], "q = (1/2, 1/2, 0)": [49, 49, 56, 56, 83, 83, 90, 90, 98, 98, 108, 108, 125, 125, 132, 132, 139, 139, 146, 146, 149, 149, 153, 153, 156, 156, 173, 173, 175, 175, 181, 181, 186, 186, 195, 195, 200, 200, 217, 217, 220, 220], "q = (1/2, 0, 1/2)": [53, 61, 62, 69, 70, 87, 93, 97, 104, 107, 110, 113, 120, 123, 131, 131, 132, 134, 135, 135, 144, 145, 152, 154, 156, 157, 158, 169, 169, 173, 174, 176, 184, 187, 188, 197, 202, 207, 215, 218, 242, 256]}, "dispersion_cm-1": {"(ζ, 0, 0)": {"ζ = 0": [0, 0, 0, 62, 65, 76, 80, 89, 94, 107, 111, 118, 124, 124, 128, 128, 129, 138, 140, 141, 142, 145, 145, 147, 157, 158, 159, 160, 161, 168, 175, 185, 186, 187, 189, 190, 195, 231, 232, 233, 239, 254], "ζ = 1/2*": [45, 50, 59, 63, 79, 82, 87, 91, 103, 105, 106, 112, 122, 126, 126, 128, 134, 135, 138, 138, 149, 149, 151, 156, 158, 159, 164, 165, 170, 171, 174, 181, 188, 188, 191, 193, 195, 209, 213, 228, 230, 246], "ζ = 1": [30, 60, 60, 61, 72, 81, 84, 92, 97, 103, 113, 119, 120, 124, 130, 130, 132, 138, 140, 140, 152, 153, 156, 157, 162, 164, 170, 170, 171, 178, 178, 183, 185, 189, 195, 198, 199, 207, 208, 216, 217, 227]}, "(0, ζ, 0)": {"ζ = 0": [0, 0, 0, 62, 65, 76, 79, 89, 94, 107, 111, 118, 124, 124, 128, 128, 136, 138, 140, 141, 142, 145, 147, 150, 153, 157, 158, 159, 160, 161, 180, 185, 186, 187, 188, 189, 195, 228, 232, 237, 239, 247], "ζ = 1/2*": [44, 47, 54, 69, 76, 84, 88, 91, 98, 103, 111, 117, 123, 124, 125, 126, 135, 135, 135, 138, 153, 155, 157, 158, 158, 158, 163, 164, 164, 166, 168, 175, 181, 184, 193, 195, 196, 212, 219, 227, 235, 239], "ζ = 1": [30, 60, 60, 61, 72, 81, 84, 92, 97, 103, 113, 119, 120, 124, 130, 130, 132, 138, 140, 140, 152, 153, 156, 157, 162, 164, 170, 170, 171, 178, 178, 183, 185, 189, 195, 198, 199, 207, 208, 216, 217, 227]}, "(0, 0, ζ)": {"ζ = 0": [0, 0, 0, 62, 65, 76, 79, 89, 94, 108, 111, 118, 124, 124, 128, 128, 129, 138, 140, 141, 142, 145, 145, 153, 154, 157, 158, 159, 160, 170, 175, 180, 186, 186, 187, 189, 190, 231, 231, 237, 239, 264], "ζ = 1/2*": [36, 39, 60, 65, 72, 74, 88, 96, 101, 104, 108, 118, 122, 124, 127, 128, 135, 139, 139, 141, 141, 146, 154, 156, 157, 162, 162, 162, 167, 171, 174, 177, 181, 183, 186, 189, 195, 226, 228, 230, 232, 252], "ζ = 1": [30, 60, 60, 61, 72, 81, 84, 92, 97, 103, 113, 119, 120, 124, 130, 130, 132, 138, 140, 140, 152, 153, 156, 157, 162, 164, 170, 170, 171, 178, 178, 183, 185, 189, 195, 198, 199, 207, 208, 216, 217, 227]}}, "density_of_states": {"bin_width_cm-1": 20, "percent_of_modes": [0, 1, 4, 7, 8, 8, 16, 17, 14, 12, 5, 6, 2, 0]}, "mean_frequency_cm-1": 144, "mean_frequency_by_element_cm-1": {"Ca": 175, "Y": 145, "Se": 136}, "debye_temperature_of_the_mean_frequency_K": 277, "widest_gap_cm-1": 0, "zero_point_energy_meV_per_atom": 26.8, "vibrational_free_energy_meV_per_atom": {"50 K": 26, "100 K": 22, "200 K": 1, "298 K": -32, "600 K": -175, "1000 K": -425}, "vibrational_entropy_J_per_K_mol_atoms": {"50 K": 3.9, "100 K": 12.9, "200 K": 27.1, "298 K": 36.4, "600 K": 53.4, "1000 K": 66.1}, "isochoric_heat_capacity_J_per_K_mol_atoms": {"50 K": 8.3, "100 K": 17.5, "200 K": 22.6, "298 K": 23.9, "600 K": 24.7, "1000 K": 24.8}, "isochoric_specific_heat_at_298_K_J_per_g_K": 0.313, "mean_on_site_force_constant_N_per_m": {"Ca": 78, "Y": 127, "Se": 95}, "rms_displacement_along_one_axis_at_298_K_Å": {"Ca": 0.099, "Y": 0.091, "Se": 0.093}, "rms_displacement_along_one_axis_at_0_K_Å": {"Ca": 0.052, "Y": 0.04, "Se": 0.043}, "rms_displacement_by_axis_at_298_K_Å": {"Ca": {"a": 0.094, "b": 0.102, "c": 0.102}, "Y": {"a": 0.086, "b": 0.097, "c": 0.09}, "Se": {"a": 0.093, "b": 0.095, "c": 0.092}}}, "ground_state": {"method": "r²SCAN+rVV10", "program": "dft", "energy_above_hull_meV_per_atom": 18, "magnetic_order": "none"}, "notes_on_the_results": {"notes": ["The zone's boundary is listed only where a wave doubles the cell. The softest mode there has 50% of its kinetic energy on Se, 34% on Y and 16% on Ca.", "The spectrum has no gap wider than 6 cm⁻¹.", "The remaining notes are on the crystal's structure and ground state.", "The crystal lies 18 meV per atom above another structure of this formula, one built by analogy with a form of CaY₂S₄, in space group Pnma."]}, "run_times": {"this_property": ["r²SCAN+rVV10 single point (14 atoms, 4×4×4 k-mesh): 30 s on 4 vCPUs (AMD EPYC).", "r²SCAN+rVV10 single point, 65 runs: from 13 s (14 atoms, 4×4×4 k-mesh) to 38 s (28 atoms, 32 k-points) on 16 vCPUs, summing to 29 min.", "r²SCAN DFPT permittivity and Born charges with their ground state (14 atoms, 4×4×4 k-mesh, further k-points of its own for the field's response): 53 s on 16 vCPUs (AMD EPYC).", "phonopy, phonon spectrum and thermal properties from given force constants (14 atoms): 5 s on 4 vCPUs (AMD EPYC).", "phonopy, phonon density of states from given force constants (14 atoms): 3 s on 4 vCPUs (AMD EPYC).", "phonopy, phonon dispersion from given force constants (14 atoms): 2 s on 4 vCPUs (AMD EPYC).", "Together these used 8.1 vCPU-hours."]}}